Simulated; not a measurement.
{"formula": "Sr4Th3PuN8", "space_group": "R-3m", "property": "effective masses", "method": {"name": "r²SCAN without spin–orbit coupling or phonons, as the bare bands' conductivity masses, averaged over each edge's carriers at 300 K", "program": "The DFT code and BoltzTraP2 26.3.1", "known_error": "We have no test on magnets or on bands as narrow as its electrons', whose masses depend strongly on the functional, and whose real carriers often hop as small polarons."}, "notes": ["A carrier's mass is the harmonic mean over directions.", "The distance to the next band is the least at one k-point, among the states within 0.1 eV of the edge.", "The masses are averaged over magnetic domains.", "A density-of-states mass is that of one band with both spins which would hold as many carriers.", "The moments are held in their order, which a real crystal may have lost at 300 K. Another order, even of nearly the same energy, can halve or double a heavy mass.", "The calculated cell is nearly 4 copies of a smaller one. That folds the bands, so the next band can be the same one, brought from another wavevector.", "In reality an actinide's 5f bands are much changed by spin–orbit coupling and by correlation, which are left out, so the figures for any edge that is made of them are only a rough guide.", "The remaining notes are on the crystal's structure and ground state.", "A partly filled 5f shell has several states in r²SCAN, and a calculation can end in one that is up to 0.1 eV per atom above the lowest, with another gap and another ranking of the magnetic orders.", "r²SCAN puts the filled 5f levels of plutonium too high and the empty ones too low, so the real gap may be much wider than r²SCAN's.", "With spin–orbit coupling a gap in r²SCAN is usually too narrow, so it needn't be nearer the real one than the gap without.", "r²SCAN can choose the wrong magnetic order, or give one to a crystal that really has none."], "caution": "Some of these results are doubtful; see the notes after them.", "structure": {"cell": {"a": 7.382, "c": 18.185}, "sites": [["Sr", "3a", 0, 0, 0], ["Sr", "9e", 0.5, 0, 0], ["Th", "9d", 0.5, 0, 0.5], ["Pu", "3b", 0, 0, 0.5], ["N", "6c", 0, 0, 0.2369], ["N", "18h", 0.1635, 0.8365, 0.5695]], "relaxed_in": "r²SCAN", "starting_structure": "a calculated one from the Alexandria database"}, "values": {"electron_mass_mₑ": 8.5, "electron_masses_by_direction_mₑ": {"in the ab plane": 7.5, "along c": 11}, "electron_density_of_states_mass_mₑ": 6.3, "effective_density_of_conduction_states_at_300_K_per_cm3": 4e+20, "distance_to_the_next_conduction_band_of_its_spin_eV": 0.0, "distance_to_the_conduction_bottom_of_the_other_spin_eV": 0.06, "hole_mass_mₑ": 0.63, "hole_masses_by_direction_mₑ": {"in the ab plane": 0.48, "along c": 1.8}, "hole_density_of_states_mass_mₑ": 0.52, "effective_density_of_valence_states_at_300_K_per_cm3": 9.3e+18, "distance_to_the_next_valence_band_of_its_spin_eV": 0.14, "distance_to_the_valence_top_of_the_other_spin_eV": 0.5}, "ground_state": {"method": "r²SCAN", "program": "dft", "energy_above_hull_meV_per_atom": 18, "magnetic_order": "ferromagnetic", "kind_of_order_is_decided_in_this_method": false}, "notes_on_the_results": {"notes": ["The gap of these bands, 0.63 eV, is well under HSE06's, 1.32, so their edges may be other states than the real ones, or have other shapes.", "The remaining notes are on the crystal's structure and ground state.", "The ground state's moments on plutonium are the spins alone, without the orbital moments that spin–orbit coupling brings. The real moments on plutonium, and their order, may be quite different, or they may vanish.", "The magnetic order is undecided, since the lowest states are too close to rank with confidence.", "The gap depends on the order: in r²SCAN and on the same k-points, another state, with opposed spins and no net moment, has a gap that is 0.18 eV wider.", "A distortion to a lower symmetry shifts atoms by up to 0.04 Å, which is averaged out in the structure that is given."]}, "run_times": {"this_property": ["r²SCAN single point with band energies, 6 runs (16 atoms, 5×5×5 k-mesh, spin-polarised): from 43 s (bands at 320 k-points) to 2.3 min (bands at 259 k-points) on 16 vCPUs, summing to 9.7 min.", "BoltzTraP2, band interpolation and Boltzmann transport (16 atoms, 12 bands, 767 irreducible k-points): 29 s on 4 vCPUs (AMD EPYC).", "Together these used 2.6 vCPU-hours."]}}